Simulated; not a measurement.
{"formula": "C10H11F3O2S", "space_group": "P2_1", "property": "band gap", "method": {"name": "HSE06, without phonons or spin–orbit coupling, but for the values that name the coupling", "program": "dft", "known_error": "In our tests on crystals of molecules or rare-gas atoms, HSE06's gap was 2 to 4.6 eV narrower than our G₀W₀'s and 3.8 narrower than one measured band gap, though 0.3 above one edge of absorption."}, "notes": ["Coordinates of k are in the reciprocal axes of the conventional cell."], "structure": {"cell": {"a": 6.172, "b": 8.859, "c": 9.7, "beta": 102.22}, "sites": [["C", "2a", 0.0076, 0, 0.2113], ["C", "2a", 0.1137, 0.9083, 0.3413], ["C", "2a", 0.2503, 0.9765, 0.8048], ["C", "2a", 0.2694, 0.8842, 0.6925], ["C", "2a", 0.3557, 0.4753, 0.2912], ["C", "2a", 0.3767, 0.5645, 0.177], ["C", "2a", 0.3627, 0.8984, 0.3538], ["C", "2a", 0.3992, 0.1709, 0.9893], ["C", "2a", 0.4252, 0.0692, 0.8707], ["C", "2a", 0.4659, 0.8876, 0.6434], ["H", "2a", 0.1038, 0.2596, 0.6274], ["H", "2a", 0.0753, 0.9689, 0.432], ["H", "2a", 0.0973, 0.977, 0.8426], ["H", "2a", 0.1326, 0.812, 0.6433], ["H", "2a", 0.2048, 0.4755, 0.3312], ["H", "2a", 0.2375, 0.6339, 0.126], ["H", "2a", 0.2356, 0.2233, 0.968], ["H", "2a", 0.4019, 0.8453, 0.2604], ["H", "2a", 0.4162, 0.1081, 0.0879], ["H", "2a", 0.4466, 0.0071, 0.3731], ["H", "2a", 0.4752, 0.7596, -0.0073], ["O", "2a", 0.0239, 0.7624, 0.327], ["O", "2a", 0.2667, 0.2725, 0.5082], ["S", "2a", 0.4911, 0.7723, 0.497], ["F", "2a", 0.0444, 0.9375, 0.0916], ["F", "2a", 0.0839, 0.1424, 0.2166], ["F", "2a", 0.2136, 0.5071, 0.8013]], "relaxed_in": "r²SCAN+rVV10", "starting_structure": "a measured one from the Crystallography Open Database"}, "values": {"band_gap_eV": 4.67, "gap_type": "direct", "valence_top_at": "zone-boundary point k = (0.5, 0, 0)", "conduction_bottom_at": "zone-boundary point k = (0.5, 0, 0)", "least_direct_gap_eV": 4.67, "band_gap_with_spin_orbit_eV": 4.67}, "ground_state": {"method": "r²SCAN+rVV10", "program": "dft", "energy_above_hull_meV_per_atom": 233, "band_gap_eV": 3.77, "magnetic_order": "none"}, "notes_on_the_results": {"notes": ["Spin–orbit coupling doesn't change the gap in r²SCAN on this structure, and so is taken not to change HSE06's.", "The remaining notes are on the crystal's structure and ground state.", "Its volume ends 8% smaller than in the measured structure from which it began. The calculation leaves out thermal and zero-point expansion."]}, "run_times": {"this_property": ["HSE06 single point with band energies (54 atoms, 12 k-points, bands at 6 k-points): 25 s on 16 vCPUs (AMD EPYC).", "r²SCAN single point, 2 runs (54 atoms): 7 s (24 k-points) and 11 s (72 k-points) on 16 vCPUs (AMD EPYC).", "r²SCAN single point with band energies, 3 runs (54 atoms, 24 k-points): from 18 s (bands at 25 k-points) to 39 s (bands at 10 k-points) on 16 vCPUs, summing to 95 s.", "r²SCAN+SOC single point with band energies (54 atoms, 24 k-points, with a search for the band edges over many further k-points): 1.8 min on 16 vCPUs (AMD EPYC).", "Together these used 65 vCPU-minutes.", "Of these, the runs added for a study of the band edges with spin–orbit coupling (methods run: r²SCAN, r²SCAN+SOC) used 58 vCPU-minutes.", "A calculation may also rest on runs that weren't added for it."]}}